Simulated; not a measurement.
{"formula": "Ta2Mn5AlB2", "space_group": "P4/mbm", "property": "Bader charges", "method": {"name": "r²SCAN, with Bader's analysis of the density", "program": "our DFT code", "known_error": "In our tests on over 100 crystals, our DFT code's and VASP's mean charges of an element differed by 0.01 e in the median, and by about 0.3 e at most, in perchlorates, where our DFT code's match a calculation with all the electrons."}, "notes": ["Sites are numbered by element in the order of the structure's list, and are given only where an element's atoms differ by 0.05 e or more.", "A Bader charge is not an oxidation state: in a salt it's usually smaller, and in an alloy it also counts how the atoms share the space.", "Our own script averages the atoms' charges, and gives any maximum of the density on a bond between two like atoms of a non-metal or metalloid to those atoms.", "Electrons between the atoms, as in an electride, count as an atom's unless the density has a maximum there.", "The values leave out spin–orbit coupling.", "The remaining notes are on the crystal's structure and ground state.", "r²SCAN can give a metal moments that are too large, or that the real one lacks, and can choose the wrong order."], "caution": "The crystal's structure or ground state is in some doubt; see the notes after the results.", "structure": {"cell": {"a": 8.594, "c": 3.151}, "sites": [["Ta", "4g", 0.1751, 0.6751, 0], ["Mn", "2c", 0, 0.5, 0.5], ["Mn", "8j", 0.0679, 0.2212, 0.5], ["Al", "2a", 0, 0, 0], ["B", "4g", 0.3799, 0.8799, 0]], "relaxed_in": "r²SCAN", "starting_structure": "a calculated one from the Alexandria database"}, "values": {"mean_charges_e": {"Ta": 1.12, "Mn": -0.2, "Al": 0.99, "B": -1.12}, "charges_of_unlike_sites_e": {"Mn1": 0.02, "Mn2": -0.25}, "mean_basin_volumes_Å3": {"Ta": 13.7, "Mn": 12.2, "Al": 9.4, "B": 9.4}}, "ground_state": {"method": "r²SCAN", "program": "our DFT code", "energy_above_hull_meV_per_atom": 84, "magnetic_order": "ferromagnetic", "kind_of_order_is_decided_in_this_method": false}, "notes_on_the_results": {"notes": ["The remaining notes are on the crystal's structure and ground state.", "The magnetic order is undecided, since the lowest states are too close to rank with confidence."]}, "run_times": {"this_property": ["Our DFT code, r²SCAN single point with Bader charges (20 atoms, 352 k-points, spin-polarised): 55 s on 16 vCPUs (Intel Xeon)."]}}